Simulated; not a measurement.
{"formula": "CrTiTaO6", "space_group": "P-31c", "property": "Bader charges", "method": {"name": "r²SCAN+U (U = 1 eV on Cr and 1.4 eV on Ti), with Bader's analysis of the density", "program": "our DFT code", "known_error": "In our tests on over 100 crystals, our DFT code's and VASP's mean charges of an element differed by 0.01 e in the median, and by about 0.3 e at most, in perchlorates, where our DFT code's match a calculation with all the electrons."}, "notes": ["A Bader charge is not an oxidation state: in a salt it's usually smaller, and in an alloy it also counts how the atoms share the space.", "Our own script averages the atoms' charges, and gives any maximum of the density on a bond between two like atoms of a non-metal or metalloid to those atoms.", "The values leave out spin–orbit coupling.", "The remaining notes are on the crystal's structure and ground state.", "In our tests on oxides, the gap in r²SCAN with a U missed measured ones by 0.5 eV on average, and was about as often too wide as too narrow.", "r²SCAN+U can choose the wrong magnetic order, or give one to a crystal that really has none."], "structure": {"cell": {"a": 5.049, "c": 8.636}, "sites": [["Cr", "2b", 0, 0, 0], ["Ti", "2c", "1/3", "2/3", 0.25], ["Ta", "2d", "2/3", "1/3", 0.25], ["O", "12i", 0.0028, 0.3386, 0.1291]], "relaxed_in": "r²SCAN+U (U = 1 eV on Cr and 1.4 eV on Ti)", "starting_structure": "a calculated one from the Alexandria database"}, "values": {"mean_charges_e": {"Cr": 1.97, "Ti": 2.36, "Ta": 2.99, "O": -1.22}, "mean_basin_volumes_Å3": {"Cr": 8.1, "Ti": 6.7, "Ta": 8.9, "O": 11.9}}, "ground_state": {"method": "r²SCAN+U", "program": "our DFT code", "energy_above_hull_meV_per_atom": 106, "magnetic_order": "antiferromagnetic"}, "notes_on_the_results": {"notes": ["The remaining notes are on the crystal's structure and ground state.", "Another structure of this formula, one from the Materials Project in space group P4_2nm, lies 106 meV per atom below the crystal."]}, "run_times": {"this_property": ["Our DFT code, r²SCAN+U single point with Bader charges (18 atoms, 320 k-points, spin-polarised): 22 s on 16 vCPUs (AMD EPYC)."]}}